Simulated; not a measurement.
{"formula": "C15H13NO5S", "space_group": "P-1", "property": "orbital make-up of the electronic states", "method": {"name": "r²SCAN+rVV10, with Löwdin's projections of the states", "program": "our DFT code", "known_error": "In our tests on 61 crystals, our DFT code and VASP agreed within 0.05 eV on a centre and 1 point on a share nine times in ten, but another choice of orbitals often changes a share by 10 to 60% of itself, and typically moves a centre by 0.1 eV, or by 0.3 for an early metal's d and 0.7 for a metal's p."}, "notes": ["Our DFT code projects the states on free atoms' orbitals, made orthogonal by Löwdin's method, and our own script averages over energy, so counts and shares are approximate.", "A shell's centre is the mean energy of the middle 80% of its filled states, over all its element's atoms, and its marks are the means around their 10% and 90% points. Its count includes its share of the bonds, so a formally empty shell has one too.", "What a shell has below the lowest energy that is counted, as in the 2s bands of N, O and F, is left out, so its count can be short.", "Energies are from the valence-band top, and states are counted down to −12 eV. A shell may have gaps between its marks, so its centre is a mean and needn't be a level. Weight in a distant band can pull a mark far out, and the centre too.", "The shares of the highest filled and the lowest empty state are means over any states that are degenerate with them. Those within 0.3 eV can differ, since a flatter band nearby can outweigh that state.", "The rest of the states lies in shells that aren't named, such as most elements' outer s, or in no orbital, as between the atoms."], "caution": "The crystal's structure or ground state is in some doubt; see the notes after the results.", "values": {"filled_shells": {"C 2p": {"electrons_per_atom": 2.8, "centre_eV": -5.04, "lower_mark_eV": -9.5, "upper_mark_eV": -1.3}, "H 1s": {"electrons_per_atom": 0.7, "centre_eV": -5.78, "lower_mark_eV": -9.8, "upper_mark_eV": -3.0}, "O 2p": {"electrons_per_atom": 4.4, "centre_eV": -3.74, "lower_mark_eV": -8.2, "upper_mark_eV": -0.9}, "N 2p": {"electrons_per_atom": 1.9, "centre_eV": -8.5, "lower_mark_eV": -9.1, "upper_mark_eV": -6.9}, "S 3p": {"electrons_per_atom": 2.7, "centre_eV": -5.07, "lower_mark_eV": -8.0, "upper_mark_eV": -1.0}}, "shares_within_0.3_eV_of_the_valence_band_top_percent": {"C 2p": 62, "O 2p": 33, "H 1s": 3, "S 3p": 1, "the rest": 1}, "shares_within_0.3_eV_of_the_conduction_band_bottom_percent": {"O 2p": 40, "C 2p": 31, "N 2p": 24, "S 3p": 1, "the rest": 3}, "shares_of_the_highest_filled_state_percent": {"C 2p": 65, "O 2p": 31, "H 1s": 2, "S 3p": 1, "the rest": 1}, "shares_of_the_lowest_empty_state_percent": {"O 2p": 42, "C 2p": 31, "N 2p": 24, "the rest": 3}}, "structure": {"cell": {"a": 6.631, "b": 6.965, "c": 15.347, "alpha": 86.95, "beta": 80.66, "gamma": 74.37}, "sites": [["C", "2i", 0.0152, 0.0114, 0.1833], ["C", "2i", 0.0344, 0.1755, 0.1287], ["C", "2i", 0.0967, 0.7689, 0.9371], ["C", "2i", 0.1276, 0.0957, 0.8272], ["C", "2i", 0.182, 0.2942, 0.1365], ["C", "2i", 0.2416, 0.8713, 0.9471], ["C", "2i", 0.2451, 0.336, 0.4508], ["C", "2i", 0.2558, 0.0376, 0.8931], ["C", "2i", 0.3077, 0.2551, 0.2127], ["C", "2i", 0.3133, 0.7427, 0.5749], ["C", "2i", 0.3527, 0.2655, 0.5211], ["C", "2i", 0.3577, 0.3686, 0.3692], ["C", "2i", 0.4095, 0.3088, 0.8601], ["C", "2i", 0.4223, 0.6694, 0.6444], ["C", "2i", 0.4279, 0.7712, 0.4932], ["H", "2i", 0.1122, 0.9634, 0.235], ["H", "2i", 0.0827, 0.6434, 0.9802], ["H", "2i", 0.0744, 0.3677, 0.4589], ["H", "2i", 0.139, 0.2217, 0.784], ["H", "2i", 0.1426, 0.7757, 0.5839], ["H", "2i", 0.2981, 0.1251, 0.2538], ["H", "2i", 0.2536, 0.4157, 0.8683], ["H", "2i", 0.2681, 0.2445, 0.5858], ["H", "2i", 0.3441, 0.8297, 0.9971], ["H", "2i", 0.3341, 0.6417, 0.7076], ["H", "2i", 0.4727, 0.2501, 0.1873], ["H", "2i", 0.4658, 0.2763, 0.7901], ["H", "2i", 0.521, 0.3685, 0.8877], ["O", "2i", 0.0185, 0.5096, 0.6832], ["O", "2i", 0.1245, 0.8469, 0.4281], ["O", "2i", 0.2036, 0.4318, 0.0857], ["O", "2i", 0.3999, 0.1297, 0.9086], ["O", "2i", 0.4154, 0.8799, 0.3493], ["N", "2i", 0.3143, 0.8379, 0.4188], ["S", "2i", 0.2089, 0.4755, 0.2825]], "relaxed_in": "r²SCAN+rVV10", "starting_structure": "a measured one from the Crystallography Open Database"}, "ground_state": {"method": "r²SCAN+rVV10", "program": "our DFT code", "energy_above_hull_meV_per_atom": 349, "magnetic_order": "none"}, "notes_on_the_results": {"notes": ["The remaining notes are on the crystal's structure and ground state.", "Its volume ends 7% smaller and its cell's b ends 6% shorter than in the measured structure from which it began. The calculation leaves out thermal and zero-point expansion.", "In our tests on crystals of molecules, so narrow a gap in r²SCAN+rVV10 was typically 25 to 40% narrower than HSE06's, which may itself be too narrow."]}, "run_times": {"this_property": ["Our DFT code, r²SCAN+rVV10 single point with density of states (70 atoms, 48 k-points, 324-point k-mesh for the density of states): 4.2 min on 16 vCPUs (Intel Xeon)."]}}